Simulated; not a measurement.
{"formula": "Ag2ZnSiS4", "space_group": "Pmn2_1", "property": "Raman spectrum", "method": {"name": "harmonic modes at Γ, from force constants, Born charges and Raman tensors by perturbation theory in r²SCAN, with Placzek's formula for a powder's areas at 532 nm and 300 K, off resonance", "program": "The DFT code, with our own scripts for the modes, their symmetries and their areas", "known_error": "In our tests on 40 insulators, half of 110 measured Raman lines were met within 1.4%, and nine in ten within 7%; the line of largest area was the one that is measured strongest in 8 of 10 crystals (whose spectra we took from memory), and no efficiency was set against a measured one."}, "notes": ["Strongest means of largest area. Widths aren't calculated, and a narrow line may stand taller.", "Only a few kinds of bond are examined in naming a mode's motion, so it may also stretch others.", "Stability away from Γ wasn't calculated.", "The remaining notes are on the crystal's structure and ground state.", "r²SCAN puts Cu's and Ag's filled d levels too high, so such a compound's gap is typically 0.6 to 1.1 eV too narrow, and can close."], "caution": "Some of these results are doubtful; see the notes after them.", "values": {"lines_allowed_by_symmetry": 45, "strongest_line_cm-1": 393, "strongest_line_percent_of_area": 28, "strongest_line_efficiency_1e-9_per_cm_per_sr": 500, "total_efficiency_1e-9_per_cm_per_sr": 1800, "lines": [{"frequency_cm-1": 35, "symmetry": "A2", "area_percent_of_strongest": null, "kinetic_energy_and_motion": "Ag 90%"}, {"frequency_cm-1": 42, "symmetry": "A1", "area_percent_of_strongest": null, "kinetic_energy_and_motion": "Ag 80%"}, {"frequency_cm-1": 46, "symmetry": "B2", "area_percent_of_strongest": null, "kinetic_energy_and_motion": "Ag 85%"}, {"frequency_cm-1": 47, "symmetry": "A1", "area_percent_of_strongest": null, "kinetic_energy_and_motion": "Ag 85%"}, {"frequency_cm-1": 51, "symmetry": "A2", "area_percent_of_strongest": 4, "kinetic_energy_and_motion": "Ag 92%"}, {"frequency_cm-1": 52, "symmetry": "B1", "area_percent_of_strongest": 11, "kinetic_energy_and_motion": "Ag 43%, Zn 36%, S 16%"}, {"frequency_cm-1": 61, "symmetry": "B1", "area_percent_of_strongest": "<1", "kinetic_energy_and_motion": "Ag 91%"}, {"frequency_cm-1": 65, "symmetry": "B2", "area_percent_of_strongest": "<1", "kinetic_energy_and_motion": "Ag 84%"}, {"frequency_cm-1": 66, "symmetry": "A2", "area_percent_of_strongest": 1, "kinetic_energy_and_motion": "Ag 46%, Zn 34%, S 18%"}, {"frequency_cm-1": 74, "symmetry": "B1", "area_percent_of_strongest": 3, "kinetic_energy_and_motion": "Ag 91%"}, {"frequency_cm-1": 82, "symmetry": "A2", "area_percent_of_strongest": "<1", "kinetic_energy_and_motion": "Ag 47%, Zn 29%, S 17%"}, {"frequency_cm-1": 96, "symmetry": "A1", "area_percent_of_strongest": 16, "kinetic_energy_and_motion": "Zn 50%, Ag 28%, S 17%"}, {"frequency_cm-1": 105, "symmetry": "B2", "area_percent_of_strongest": "<1", "kinetic_energy_and_motion": "Zn 66%, S 20%"}, {"frequency_cm-1": 108, "symmetry": "A1", "area_percent_of_strongest": 1, "kinetic_energy_and_motion": "Zn 57%, Ag 21%"}, {"frequency_cm-1": 113, "symmetry": "B2", "area_percent_of_strongest": 3, "kinetic_energy_and_motion": "Ag 47%, Zn 35%, S 16%"}, {"frequency_cm-1": 153, "symmetry": "B1", "area_percent_of_strongest": 13, "kinetic_energy_and_motion": "S 60%, Zn 24%"}, {"frequency_cm-1": 169, "symmetry": "A2", "area_percent_of_strongest": 31, "kinetic_energy_and_motion": "S 88%"}, {"frequency_cm-1": 169, "symmetry": "B2", "area_percent_of_strongest": 4, "kinetic_energy_and_motion": "S 40%, Zn 26%, Si 23%"}, {"frequency_cm-1": 173, "symmetry": "A1", "area_percent_of_strongest": 9, "kinetic_energy_and_motion": "S 51%, Zn 23%"}, {"frequency_cm-1": 186, "symmetry": "A1", "area_percent_of_strongest": 9, "kinetic_energy_and_motion": "S 50%, Si 24%, Ag 19%"}, {"frequency_cm-1": 186, "symmetry": "A2", "area_percent_of_strongest": 3, "kinetic_energy_and_motion": "S 57%, Si 22%, Zn 20%"}, {"frequency_cm-1": 199, "symmetry": "B2", "area_percent_of_strongest": 3, "kinetic_energy_and_motion": "S 56%, Si 19%"}, {"frequency_cm-1": 223, "symmetry": "B1", "area_percent_of_strongest": 3, "kinetic_energy_and_motion": "S 78%"}, {"frequency_cm-1": 229, "symmetry": "B1", "area_percent_of_strongest": "<1", "kinetic_energy_and_motion": "S 87%"}, {"frequency_cm-1": 235, "symmetry": "A2", "area_percent_of_strongest": 1, "kinetic_energy_and_motion": "S 87%"}, {"frequency_cm-1": 241, "symmetry": "A1", "area_percent_of_strongest": 39, "kinetic_energy_and_motion": "S 86%"}, {"frequency_cm-1": 244, "symmetry": "A2", "area_percent_of_strongest": 2, "kinetic_energy_and_motion": "S 90%"}, {"frequency_cm-1": 246, "symmetry": "B2", "area_percent_of_strongest": 2, "kinetic_energy_and_motion": "S 89%"}, {"frequency_cm-1": 268, "symmetry": "B1", "area_percent_of_strongest": 3, "kinetic_energy_and_motion": "S 89%"}, {"frequency_cm-1": 271, "symmetry": "B1", "area_percent_of_strongest": 11, "kinetic_energy_and_motion": "S 89%"}, {"frequency_cm-1": 288, "symmetry": "A1", "area_percent_of_strongest": 33, "kinetic_energy_and_motion": "S 92%"}, {"frequency_cm-1": 290, "symmetry": "A2", "area_percent_of_strongest": 6, "kinetic_energy_and_motion": "S 88%"}, {"frequency_cm-1": 292, "symmetry": "B2", "area_percent_of_strongest": 5, "kinetic_energy_and_motion": "S 91%"}, {"frequency_cm-1": 299, "symmetry": "B2", "area_percent_of_strongest": 2, "kinetic_energy_and_motion": "S 90%"}, {"frequency_cm-1": 305, "symmetry": "A1", "area_percent_of_strongest": 8, "kinetic_energy_and_motion": "S 79%, Zn 16%"}, {"frequency_cm-1": 317, "symmetry": "B2", "area_percent_of_strongest": 7, "kinetic_energy_and_motion": "S 80%, Zn 15%"}, {"frequency_cm-1": 318, "symmetry": "A1", "area_percent_of_strongest": 14, "kinetic_energy_and_motion": "S 85%"}, {"frequency_cm-1": 393, "symmetry": "A1", "area_percent_of_strongest": 100, "kinetic_energy_and_motion": "S 99%"}, {"frequency_cm-1": 395, "symmetry": "B2", "area_percent_of_strongest": "<1", "kinetic_energy_and_motion": "S 99%"}, {"frequency_cm-1": 472, "symmetry": "B1", "area_percent_of_strongest": "<1", "kinetic_energy_and_motion": "Si 63%, S 37%; stretches Si–S"}, {"frequency_cm-1": 484, "symmetry": "A2", "area_percent_of_strongest": "<1", "kinetic_energy_and_motion": "Si 62%, S 37%; stretches Si–S"}, {"frequency_cm-1": 494, "symmetry": "A1", "area_percent_of_strongest": "<1", "kinetic_energy_and_motion": "Si 60%, S 39%; stretches Si–S"}, {"frequency_cm-1": 507, "symmetry": "B2", "area_percent_of_strongest": "<1", "kinetic_energy_and_motion": "Si 63%, S 37%; stretches Si–S"}, {"frequency_cm-1": 509, "symmetry": "A1", "area_percent_of_strongest": "<1", "kinetic_energy_and_motion": "Si 62%, S 38%; stretches Si–S"}, {"frequency_cm-1": 527, "symmetry": "B2", "area_percent_of_strongest": "<1", "kinetic_energy_and_motion": "Si 64%, S 36%; stretches Si–S"}], "optical_modes_by_where_symmetry_allows_them": {"Raman": "10A2", "Raman and infrared": "13A1 + 9B1 + 13B2"}, "mean_electronic_permittivity": 5.81}, "structure": {"cell": {"a": 7.321, "b": 7.045, "c": 6.444}, "sites": [["Ag", "4b", 0.2395, 0.1662, 0], ["Zn", "2a", 0, 0.3614, 0.4809], ["Si", "2a", 0, 0.6637, 0.9849], ["S", "2a", 0, 0.3909, 0.8452], ["S", "2a", 0, 0.6522, 0.3152], ["S", "4b", 0.2387, 0.8196, 0.8904]], "relaxed_in": "r²SCAN", "starting_structure": "a calculated one from the Open Quantum Materials Database"}, "ground_state": {"method": "r²SCAN", "program": "dft", "energy_above_hull_meV_per_atom": 14, "magnetic_order": "none"}, "notes_on_the_results": {"notes": ["Its lines under 50 cm⁻¹ aren't counted among the strongest, in the shares or in the efficiencies. They lie close to the laser's own line, and their areas go nearly as the inverse square of an unsure frequency. As calculated, and in percent of the strongest line above 50 cm⁻¹, those areas are 21 at 35, 13 at 42, 2 at 46 and 11 at 47 cm⁻¹.", "In the vibration at 393 cm⁻¹, with the largest move of an atom taken as 0.1 Å, the first-order changes of length include +0.09 to +0.10 Å for Si–S (2.12 to 2.15 Å long), −0.07 to −0.02 Å for Zn–S (2.31 to 2.37 Å long, and changing most at 2.31) and −0.04 to −0.03 Å for Ag–S (2.52 to 2.59 Å long).", "For the three strongest lines above 50 cm⁻¹, the sites with at least 15% of the kinetic energy are: S3 (47%), S2 (27%) and S1 (25%) in the A1 line at 393 cm⁻¹; S3 (47%) and S2 (34%) in the A1 line at 241 cm⁻¹; S1 (67%) and S3 (23%) in the A1 line at 288 cm⁻¹. An element's sites are numbered in the structure's order.", "With a least direct gap of only 1.85 eV in r²SCAN, the Raman strengths are rough, and in our test a gap of 1.2 eV gave ZnO the wrong strongest line. They grow fast as a gap narrows, so any error in the gap shows in them, and a laser of 2.33 eV that is near the real gap, or above it, gives other strengths, by resonance.", "Polar modes are given at their transverse frequencies, with only the Raman area that is scattered within about 15 cm⁻¹ of those. Their longitudinal and oblique waves scatter at other frequencies, up to 549 cm⁻¹, and are left out of the lines, the total and the shares.", "The remaining notes are on the crystal's structure and ground state.", "The crystal lies 14 meV per atom above another structure of this formula, one from the Materials Project in space group Pc."]}, "run_times": {"this_property": ["r²SCAN DFPT Γ-point phonons, permittivity and Born charges with their ground state (16 atoms, 48 k-points, 150-point k-mesh for the density and further k-points of its own for the field's response): 2.2 min on 16 vCPUs (AMD EPYC).", "r²SCAN DFPT Raman tensors and χ⁽²⁾ with their ground state (16 atoms, 4×4×4 k-mesh, 180-point k-mesh for the density and further k-points of its own for the field's response): 5.8 min on 16 vCPUs (AMD EPYC).", "Together these used 2.1 vCPU-hours."]}}